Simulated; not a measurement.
{"formula": "MgSnN2", "space_group": "I-42d", "property": "point defect", "of": {"defect": "interstitial H"}, "method": {"name": "DD-RSH-CAM supercell at one k-point, with the atoms held where r²SCAN left them after a search in PBEsol, and corrected for its size", "program": "VASP 6.6.1, with our DFT code for the band gap and the permittivities, and pydefect 0.10.1 for the correction", "known_error": "Hydrogen's levels were 0.13 eV from measured ones on average in eight semiconductors."}, "notes": ["Charges from +1 to −1 were calculated, in a supercell of 64 atoms whose images lie 9.7 Å apart. There, at one mean-value k-point, away from Γ, VASP relaxed eleven defect structures with PBEsol, and then, with r²SCAN, the best at each charge that the defect held. A relaxation stops, often at its first step in the second functional, once it is predicted to gain under 4 meV more in the first or 8 meV in the second, and that gain is counted. One that runs out of steps may have up to 50 meV left. The size correction (after Kumagai and Oba) uses a static permittivity of 9.3 to 10.2 by axis.", "VASP then ran DD-RSH-CAM on three of the defect's structures and on the perfect cell, with the atoms held. Those are the states that were stable in r²SCAN or might become so, and the hybrid hasn't tested any other charge. The valence-band top is the perfect cell's highest level, moved by r²SCAN's step from its k-point to the true top, and the gap of 2.6 eV is DD-RSH-CAM's by our DFT code. These values leave out spin–orbit coupling, which hardly changes the ground state's gap. DD-RSH-CAM's share of exact exchange falls from 100% at short range to 18% at long range, which is the inverse of the crystal's electronic permittivity, and is half way between at 0.4 Å.", "Only its likeliest places were calculated, so a lower one may have been missed. Only the nearest neighbours are listed, so longer bonds may be left out.", "A shallow level's depth isn't the hybrid's own, since the model takes its mass and permittivity from the study in r²SCAN.", "The remaining notes are on the crystal's structure and ground state.", "The gap in r²SCAN is typically 20 to 30% too narrow, by our tests."], "values": {"host_band_gap_eV": 2.57, "stable_charges": [1, 0], "transition_levels": [{"charges": "+1/0", "above_valence_band_eV": 2.55, "below_conduction_band_eV": 0.03, "kind": "shallow donor"}]}, "structure": {"cell": {"a": 4.83, "c": 9.564}, "sites": [["Mg", "4a", 0, 0, 0], ["Sn", "4b", 0, 0, 0.5], ["N", "8d", 0.254, 0.25, 0.125]], "relaxed_in": "r²SCAN", "starting_structure": "a calculated one from the Open Quantum Materials Database"}, "ground_state": {"method": "r²SCAN", "program": "our DFT code", "energy_above_hull_meV_per_atom": 21, "magnetic_order": "none"}, "notes_on_the_results": {"notes": ["As the Fermi level rises through the gap, the defect's charge goes from +1 to 0. (+1/0) is shallow: no deeper state of its electron was found, and a hydrogen-like model with a calculated band mass of 0.18 free-electron masses binds it by roughly 0.027 eV. No negative state was found to be stable in the gap.", "Counting from the valence-band top, the study from r²SCAN's energies, in HSE06's gap of 2.2 eV, has (+1/0) shallow, about 0.027 eV from the conduction-band bottom by a hydrogen-like model.", "At a charge of +1, it has 1 N at 1.05 Å.", "In DD-RSH-CAM some of the charge is in a band at a charge of 0, so that state is left out.", "These further numbers aren't settled. A state at a charge of 0 isn't counted, since some of the charge is in a band. If it is counted, then by DD-RSH-CAM's own states, at +1, 0 and −1, (+1/0) lies 0.50 eV inside the conduction band. The energy of so spread an electron depends on the cell. At its one k-point, the perfect crystal's lowest empty level lies 1.08 eV above the conduction-band bottom, and the electron gains up to 0.33 eV by exchange with itself.", "The remaining notes are on the crystal's structure and ground state.", "The crystal lies 21 meV per atom above another structure of this formula, one from the Materials Project in space group Pna2_1."]}, "run_times": {"this_property": ["Our DFT code, r²SCAN DFPT permittivity and Born charges with their ground state (8 atoms, 200 k-points, further k-points of its own for the field's response): 23 s on 16 vCPUs (AMD EPYC).", "Our DFT code, RPA@r²SCAN dielectric matrix at one q-point with its ground state (8 atoms, 9 k-points, 1,001 empty bands, 150 eV screening cutoff): 16 s on 16 vCPUs (AMD EPYC).", "Our DFT code, DD-RSH-CAM single point (8 atoms, 147 k-points): 13 min on 16 vCPUs (AMD EPYC).", "Our DFT code, HSE06 single point (8 atoms, 147 k-points): 7.6 min on 16 vCPUs (AMD EPYC).", "Our DFT code, r²SCAN single point with band energies (8 atoms, 6×6×6 k-mesh, bands at 4 k-points): 8 s on 4 vCPUs (AMD EPYC).", "Our DFT code, r²SCAN DFPT Γ-point phonons, permittivity and Born charges with their ground state (8 atoms, 200 k-points, further k-points of its own for the field's response): 28 s on 16 vCPUs (AMD EPYC).", "pydefect, finite-size charge corrections, 13 runs: 2 to 3 s each on 4 vCPUs, summing to 30 s.", "Its runs, timed or not, include those on the perfect crystal, and the semilocal search for the defect's structures."]}}